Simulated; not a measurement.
{"formula": "KVOF4", "space_group": "P2_1/c", "property": "band gap under pressure", "method": {"name": "r²SCAN, from cells of slightly less and more volume with the shape and atoms relaxed, at 0 K", "program": "dft", "known_error": "In our tests of r²SCAN on nine mostly stiff crystals without moments, the gap's dE/d ln V was on average 1.0 eV from the measured one and its dE/dP 7 meV per GPa, though a soft crystal's error per GPa can be many times that."}, "notes": ["The remaining notes are on the crystal's structure and ground state.", "In a chromate or an alkali metal's vanadate, the gap in r²SCAN can be too wide, as four were by 15 to 23% in our tests."], "structure": {"cell": {"a": 5.516, "b": 13.474, "c": 5.453, "beta": 95.6}, "sites": [["K", "4e", 0.2284, 0.1196, 0.0134], ["V", "4e", 0.2924, 0.6452, 0.977], ["O", "4e", 0.2122, 0.5837, 0.2001], ["F", "4e", 0.0261, 0.7181, 0.8822], ["F", "4e", 0.2108, 0.5639, 0.7185], ["F", "4e", 0.396, 0.1078, 0.5322], ["F", "4e", 0.4226, 0.7434, 0.6424]], "relaxed_in": "r²SCAN", "starting_structure": "a calculated one from the Materials Project"}, "values": {"gap_slope_with_pressure_meV_per_GPa": -51.8, "gap_slope_with_log_volume_eV": 1.06, "least_direct_gap_slope_with_log_volume_eV": 1.08, "hydrostatic_bulk_modulus_GPa": 20.5}, "ground_state": {"method": "r²SCAN", "program": "dft", "energy_above_hull_meV_per_atom": 0, "band_gap_eV": 3.83, "magnetic_order": "none"}, "notes_on_the_results": {"notes": ["With 2% less and more volume (steps of 0.02 in ln V), and the shape and atoms relaxed, the pressure changes by +0.45 and −0.37 GPa, which is a bulk modulus of 20.5 GPa. Each 1% of volume changes a by 0.44%, b by 0.35% and c by 0.21%, and the angles too.", "The r²SCAN gap changes by −20 meV when squeezed and by +22 meV when stretched, so dE/d ln V is 1.06 eV and dE/dP is −51.8 meV per GPa.", "The gap stays direct, so the least direct gap has nearly the same slope."]}, "run_times": {"this_property": ["r²SCAN relaxation in a fixed cell, 9 runs (28 atoms, 100 k-points): from 20 s (2 steps) to 71 s (5 steps) on 16 vCPUs (Intel Xeon), summing to 7.2 min.", "r²SCAN single point with band energies, 3 runs (28 atoms): from 12 s (30 k-points, bands at 33 k-points) to 18 s (24 k-points, bands at 34 k-points) on 16 vCPUs, summing to 45 s.", "Together these used 2.1 vCPU-hours."]}}